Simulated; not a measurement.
{"formula": "KAuO2", "space_group": "Cmcm", "property": "band gap", "method": {"name": "HSE06, without phonons or spin–orbit coupling, but for the values that name the coupling", "program": "dft", "known_error": "In our one test on a compound with trivalent Cu, Ag or Au, the mixed-valent AgO, HSE06's gap was a few tenths of an eV narrower than the measured one, though it often overstates other metals' gaps between d levels."}, "notes": ["If this gap lies between the filled and the empty d levels of Au, excitations within that shell can absorb light far below it.", "HSE06's band edges were sought on its k-mesh, at points where the ground state's bands lie at or near their edges, and where its own levels pointed to a narrower gap. So a place that symmetry doesn't fix is usually taken from those bands, and is only rough.", "The change that spin–orbit coupling makes to the gap is from HSE06 made self-consistent with it.", "Coordinates of k are in the reciprocal axes of the conventional cell."], "structure": {"cell": {"a": 4.232, "b": 11.992, "c": 6.01}, "sites": [["K", "4c", 0, 0.2067, 0.25], ["Au", "4c", 0, 0.4972, 0.25], ["O", "8f", 0, 0.389, 0.5055]], "relaxed_in": "r²SCAN", "starting_structure": "a calculated one from the Materials Cloud three-dimensional crystals database, as copied in the data set Massive Atomic Diversity"}, "values": {"band_gap_eV": 3.23, "gap_type": "indirect", "valence_top_at": "Γ", "conduction_bottom_at": "near k = (0.03, 1, 0.46)", "least_direct_gap_eV": 3.73, "least_direct_gap_at": "near k = (0, 1, 0.33)", "band_gap_with_spin_orbit_eV": 3.28, "least_direct_gap_with_spin_orbit_eV": 3.76}, "ground_state": {"method": "r²SCAN", "program": "dft", "energy_above_hull_meV_per_atom": 12, "band_gap_eV": 1.89, "band_gap_with_spin_orbit_eV": 1.92, "magnetic_order": "none"}, "notes_on_the_results": {"notes": ["In hindsight, the test on AgO probably shows no error of HSE06's.", "The remaining notes are on the crystal's structure and ground state.", "The crystal lies 12 meV per atom above another structure of this formula, one from our own calculations in space group Cmce.", "Another structure of this formula, a measured one (COD 1510202) in space group Pmmm, lies 6 meV per atom below the crystal."]}, "run_times": {"this_property": ["HSE06 single point with band energies, 2 runs (8 atoms): 9 s (36 k-points, bands at 1 k-point) and 34 s (72 k-points, bands at 7 k-points) on 16 vCPUs.", "HSE06+SOC single point with band energies (8 atoms, 36 k-points, bands at 1 k-point): 66 s on 16 vCPUs (AMD EPYC).", "Together these used 29 vCPU-minutes."]}}